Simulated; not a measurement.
{"formula": "CaFe2CmO6", "space_group": "P-1", "property": "refractive index and optical absorption", "method": {"name": "r²SCAN+U by independent particles, moved to HSE06's gap, without excitons, local fields, phonons or spin–orbit coupling", "program": "dft", "known_error": "In our test on PbTe, whose gap spin–orbit coupling nearly closes, this method falsely made it a solar cell of 28% efficiency."}, "notes": ["HSE06 can hold up moments and open a false gap in a compound that is really a metal, as many with one d electron or a mixed valence are.", "The onsets share the error of HSE06's gap. We have no test on such magnets, and in our tests on four magnetic dioxides of actinides HSE06 missed the measured gap by 0.3 eV on average.", "The remaining notes are on the crystal's structure and ground state.", "Nearly all the compounds of Cm from which the hull is built are copies of like elements' compounds, so a missing competing phase is likelier than usual.", "The ground state's band edges weren't searched for again with spin–orbit coupling, so its gap with that may be too wide. The ground state's two gaps alone don't show whether spin–orbit coupling has inverted the bands.", "In our tests on oxides, the gap in r²SCAN with a U missed measured ones by 0.5 eV on average, and was about as often too wide as too narrow.", "r²SCAN+U can choose the wrong magnetic order, or give one to a crystal that really has none."], "caution": "Some of these results are doubtful; see the notes after them.", "structure": {"cell": {"a": 5.4, "b": 5.529, "c": 7.591, "alpha": 89.49, "beta": 90.24, "gamma": 91.6}, "sites": [["Ca", "2i", 0.0151, 0.55, 0.2491], ["Fe", "1a", 0, 0, 0], ["Fe", "1b", 0, 0, 0.5], ["Fe", "1e", 0.5, 0.5, 0], ["Fe", "1h", 0.5, 0.5, 0.5], ["Cm", "2i", 0.49, 0.0521, 0.2502], ["O", "2i", 0.0838, 0.0249, 0.7446], ["O", "2i", 0.2069, 0.2807, 0.4504], ["O", "2i", 0.2177, 0.2954, 0.0466], ["O", "2i", 0.2899, 0.8026, 0.0406], ["O", "2i", 0.3009, 0.7875, 0.4587], ["O", "2i", 0.4147, 0.5178, 0.7558]], "relaxed_in": "r²SCAN+U (U = 2.5 eV on Fe)", "starting_structure": "a guess, made by putting other elements into another crystal's structure, with its cell estimated from like compounds, by learned potentials and a fit to DFT's volumes"}, "values": {"refractive_index_at_long_wavelengths": 3.27, "electronic_permittivity": 10.7, "refractive_index_at_589_nm": 1.7, "refractive_index_at_589_nm_by_polarisation": {"at 43° from b": 1.51, "at 11° from c": 1.46, "at 41° from a": 2.51}, "birefringence_at_long_wavelengths": 1.095, "birefringence_at_589_nm": 1.049, "abbe_number": null, "onset_of_direct_absorption_at_1_per_μm_eV": 1.02, "onset_above_band_gap_eV": 0.13, "onset_of_direct_absorption_at_10_per_μm_eV": 1.18, "direct_absorption_at_589_nm_per_μm": 25, "efficiency_of_an_ideal_solar_cell_0.5_μm_thick_by_direct_absorption_percent": 26.2}, "ground_state": {"method": "r²SCAN+U", "program": "dft", "energy_above_hull_meV_per_atom": 2, "magnetic_order": "antiferromagnetic"}, "notes_on_the_results": {"notes": ["Spin–orbit coupling takes much of r²SCAN+U's gap, so this spectrum, which lacks it, may be far from the real one.", "Every transition is moved up by 0.73 eV, which makes the least direct gap 1.00 eV, as in HSE06. The band gap in HSE06 is 0.89 eV, and without phonons nothing is absorbed between the two.", "The transition across r²SCAN+U's least direct gap is weak: its Kane energy 2|p|²/m is 0.17 eV, as a mean over polarisations. The first transition at that point whose mean Kane energy is 1 eV or more lies 2.98 eV higher.", "Some polarisation reaches 1 per μm at 1.00 eV, and at 1.20 eV all of them do, a spread of 0.20 eV. The first polarisation lies at 44° from b and the last at 36° from a, 84° apart.", "Up to 8 eV, the mean ε₂, smoothed by 0.1 eV, has peaks of 16 at 1.4 eV and 5.1 at 4.4 eV.", "Light of 589 nm lies above the direct gap, so the index there is the real part of a complex one, which we haven't tested and which can change fast with the wavelength. The mean index rises by 0.2419 from 656 to 486 nm, for an Abbe number of 2.9, which doesn't count, since the crystal absorbs at or near those wavelengths.", "Sunlight (AM1.5G) offers 52.1 mA/cm² above the band gap of 0.89 eV, of which a film 500 nm thick on a mirror, with no reflection at its front, absorbs 47.3 by direct transitions. With only the radiative loss of a perfect absorber with that gap, a film's efficiency would be 26.2%. That is as uncertain as the absorption near the edge.", "The shift exceeds the gap that it corrects, so the strength of the absorption near the edge is uncertain. Where that absorption is strong, the index is uncertain too, even at long wavelengths. In a magnet one shift for all transitions is crude, and those within an ion's own shell, which colour many such crystals, are missing. With Cm, spin–orbit coupling could lower the edge by anything from almost nothing to about 1.2 eV, and no value from this spectrum is corrected for that. If p, d or f levels of Cm form a band edge, spin–orbit coupling mixes them, which can brighten a weak or forbidden transition, though not one that parity forbids, and can shrink the spread between polarisations. r²SCAN+U misplaces the f levels of Cm, so the transitions from or to them are unreliable."]}, "run_times": {"this_property": ["HSE06 single point, 2 runs (40 atoms, 16 k-points, spin-polarised): 16 to 18 min each on 16 vCPUs (Intel Xeon).", "PBEsol+U single point, 2 runs (40 atoms, 8 k-points, spin-polarised): 47 to 59 s each on 4 vCPUs (Intel Xeon).", "PBEsol+U search for the lowest filling of the orbitals (40 atoms, 8 k-points, spin-polarised, light settings): 1.9 min on 4 vCPUs (Intel Xeon).", "HSE06 single point with band energies (40 atoms, 16 k-points, bands at 7 k-points, spin-polarised): 14 min on 32 vCPUs (Intel Xeon).", "r²SCAN+U single point with independent-particle optics, 2 runs (40 atoms, 90 k-points, spin-polarised): 2.6 min (1 k-point for the optics, 153 empty bands) and 3.7 h (213 empty bands, k·p interpolation between the k-points) on 16 vCPUs (Intel Xeon).", "Together these used 76 vCPU-hours."]}}